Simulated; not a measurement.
{"formula": "La6AsP3Se2", "space_group": "C2/m", "property": "optical response and colour of a metal", "method": {"name": "r²SCAN+rVV10", "program": "dft", "known_error": "In our tests on 21 metals, its reflectance near 633 nm missed the measured one by 4 percentage points in the median, but by 19 to 28 in copper, TiN and AuAl₂, and in an earlier test by 38 in VN."}, "notes": ["The spectrum is that of independent particles, without local fields or spin–orbit coupling. The free electrons' damping isn't calculated, but taken as 0.1 eV. The transitions between bands are smeared by 0.1 eV, and their lifetimes, which would smooth peaks and dips, are left out.", "A reflectance is a flat surface's at normal incidence, and the colour is that of its mirror reflection in daylight. They and ε are means over polarisations. The film is free-standing and has that mean ε, and the sunlight is AM1.5G. The sphere is far smaller than the wavelength, and a value for a range is a mean over photon energy.", "r²SCAN+rVV10 misplaces the f levels of La, so the transitions from or to them are unreliable.", "The lowest plasmon is taken as the first energy at which ε₁ rises through zero with an ε₂ under 2, or under 5 if that zero is sharp. The strongest peak of energy loss can lie far higher."], "structure": {"cell": {"a": 18.754, "b": 4.286, "c": 8.622, "beta": 103.65}, "sites": [["La", "4i", 0.1626, 0, 0.5922], ["La", "4i", 0.1676, 0, 0.0742], ["La", "4i", 0.4974, 0, 0.2517], ["As", "2a", 0, 0, 0], ["P", "2c", 0, 0, 0.5], ["P", "4i", 0.3325, 0, 0.1674], ["Se", "4i", 0.3322, 0, 0.6644]], "relaxed_in": "r²SCAN+rVV10", "starting_structure": "a calculated one from the Alexandria database"}, "values": {"unscreened_plasma_energy_of_free_electrons_eV": 3.63, "least_unscreened_plasma_energy_over_polarisations_eV": 3.54, "polarisation_of_plasmon_and_onset": "none, as they are those of the mean ε", "lowest_plasmon_eV": 1.22, "interband_onset_eV": null, "width_of_clear_window_above_plasmon_eV": 0.42, "reflectance_percent": {"450 nm": 29, "550 nm": 28, "633 nm": 25, "650 nm": 25}, "permittivity_at_633_nm": {"ε1": 8.1, "ε2": 3.4}, "interband_ε2": {"0.5 eV": 1.9, "0.75 eV": 0.86, "1 eV": 0.63, "1.25 eV": 0.51, "1.5 eV": 0.61, "2 eV": 3.5, "3 eV": 5.9, "5 eV": 7.8}, "colour_CIELAB": {"L*": 60, "a*": -3, "b*": -2, "C*": 4}, "sunlight_absorbed_by_an_opaque_piece_percent": 65, "daylight_through_a_10_nm_film_percent": 57, "width_of_hyperbolic_range_eV": 0.0, "absorption_of_a_small_sphere_in_water_um2_per_um3": {"400 to 700 nm": 9.2, "700 to 1350 nm": 15}, "mean_interband_ε2_from_800_to_2500_nm": 0.75}, "ground_state": {"method": "r²SCAN+rVV10", "program": "dft", "energy_above_hull_meV_per_atom": 0, "magnetic_order": "none"}, "notes_on_the_results": {"notes": ["The free electrons' plasma energy is 3.63 eV (3.7 along b, 3.6 nearly perpendicular to the bc plane and 3.5 at 5° from c). With the transitions between bands, the lowest plasmon lies at 1.22 eV, where the mean ε₁ rises through zero and ε₂, with the free electrons' part, is 1.2.", "Up to 8 eV, the mean ε₂ of the transitions between bands has local peaks of 9.6 at 4.4 eV and 8.5 at 6.7 eV. It is already over 1 at 0.3 eV, the lowest energy that is looked at, so no onset is given. But it falls under 1 higher up. Counting only energies below 5 eV, it stays there longest from 0.67 eV, and that stretch ends at 1.64 eV. It stays under 1 from the plasmon up to 1.64 eV, which is a clear window of 0.42 eV.", "Between 0.5 and 5 eV, a small sphere of it in water absorbs with its most prominent peak at 1.07 eV, where its cross-section for each volume is 66 μm² per μm³ and ε is −3.4 + 1.4i for the polarisation that absorbs most. The sphere's plasmon needs ε₁ near −3.5 and a small ε₂.", "From 6.60 eV to 6.78 eV, ε₁ is negative for one polarisation and positive for another. But to count as hyperbolic it has to be larger in size than ε₂ in both, and no such range is 0.05 eV wide. Within that stretch it comes nearest at 6.70 eV, where ε is −0.60 + 9.2i along b and 0.50 + 8.5i at 44° from c."]}, "run_times": {"this_property": ["r²SCAN+rVV10 single point with independent-particle optics (12 atoms, 200 k-points, 100-point k-mesh for the optics, 229 bands, k·p interpolation between the k-points): 1.8 min on 16 vCPUs (AMD EPYC)."]}}